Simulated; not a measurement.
{"what": "The passage of one H atom through monolayer h-BN with a 21.8° tilt boundary of pentagons and heptagons, with B–B bonds.", "series": ["Non-metal atoms through monolayer h-BN with a 21.8° tilt boundary of pentagons and heptagons, with B–B bonds (the atom changes)", "H atoms through openings in monolayer h-BN (the opening changes)"], "method": "Plane-wave PAW DFT in VASP 6.6.1, with Gaussian smearing of 0.01 eV, and a correction of the energy for the cell's dipole. Structures, and every value that names no other method, are from r²SCAN+rVV10 on Γ alone, at its own lattice constant. Structures, paths and vibrations are on quicker settings (450 eV, coarser grids and softer datasets), and the values under energies are single points at 500 eV. At each minimum and top the next lower total moment was tried too. So was the next higher, if the free guest and the empty sheet have that much, if moments were opposed, or if the gap for turning a spin was under 1.2 eV. Where a low-lying state had two or more unpaired electrons on separate atoms, one start with those opposed was tried as well. The values of HSE06+D3(BJ), rev-vdW-DF2, RPBE+D3(0) are single points at those structures, from r²SCAN+rVV10's lowest spin state and any of another total within 0.4 eV, and not their own minima or saddles. D3 is added by the library dftd3, with no three-body term. The periodic cell is neutral, with one guest, and the sheet free-standing, with no substrate or field. Spin is collinear, with no spin–orbit coupling. Energies are static, with no zero-point or thermal terms, except where they say so.", "search": "The learned potential PET-MAD-S 1.6 proposed the structures: it dropped the atom on up to ten spots of each face (or of one, where they're alike) and put it at 16 random places in the sheet, all within 2.3 Å of the defect's middle, and relaxed 2 ways through, of which 1 had its minima relaxed in DFT. The minima and tops given here were then relaxed in r²SCAN+rVV10, with every atom free and the cell fixed, by our own optimiser. A hop's images were roughly relaxed across it, each with a spring to its proposed place, and its saddle was then converged with no spring. A saddle's order was tested only in the guest's own vibrations. The atom was also dropped into the widest channel in r²SCAN+rVV10 itself, and straight over the potential's best landing if that lay within the sheet and no other drop had reached it. The potential disfavours an unbonded atom, so DFT also tried it in the widest straight channel, which promised no lower way. The path is the lowest over all those hops, which may be joined through copies by symmetry. Hops that looked far lower than the highest weren't climbed. No path was tried on which the atom stays behind in place of one of the sheet's, or carries one away, so a lower route may exist.", "lab_check": "This kind missed its only measured barrier: r²SCAN+rVV10 gives 4.2 eV for H through flat graphene, four times the 1.0 eV that one lab infers for it (Sun et al., arXiv:1912.09220), perhaps of another process. H's binding to graphene is within 3% of a value inferred from its lifetime on graphite, and Si's bond in graphene's vacancy within 4% of its imaged length. Six of seven observed sites or moments are right. The exception is H on h-BN, which is seen on B in a thin film, and here rests unbonded. Nothing is checked for the chalcogenides, or for a barrier at a defect.", "known_errors": "The search can miss a lower path or minimum. Two random cases that were searched again, harder and from another seed, gave the same within 1 meV, which is too few to say how often. The cell's size is still untested for atoms. The other functionals are at the main one's lattice constant, so part of their spread is strain. In graphene and h-BN, RPBE gains about 0.8 eV for each Å by which the sheet's bonds lengthen in all, which can be most of a low barrier, and rev-vdW-DF2 a third of that. ", "definitions": "A minimum counts if the guest has pulled none of the sheet's atoms from its place and lies within 3.1 Å of the defect's axis, or else only where no other was found. A landing is the lowest such one that an atom dropped from that side relaxed into, which can lie within the sheet, or any lower one on the paths at over 0.5 Å from the middle on that side, if the way from there has the same top. A barrier is the path's top over that landing, so it leaves out the energy to get away again afterwards. The binding energy is the free atom's and the empty sheet's, less that of the deepest minimum that counts, which needn't lie on the path. A height is over the sheet's middle plane, as that lies about the atom. ", "empty_sheet": {"cell": "B48N48", "lattice_constant_A": 2.498, "faces_are_alike": false, "widest_straight_channel_radius_to_the_nuclei_A": 1.59, "buckling_A": 2.22, "cell_moment_muB": 0, "gap_between_the_cells_levels_at_Γ_eV": {"r²SCAN+rVV10": 3.36, "HSE06+D3(BJ)": 4.17}, "about": "The cell holds two opposed boundaries, 9.7 Å apart. Its sides were relaxed beforehand in another program (our DFT code), and scaled to this lattice constant. The second boundary has the other element's like bonds, and the gap can be its."}, "free_atom_moment_muB": {"r²SCAN+rVV10": 1.0, "HSE06+D3(BJ)": 1.0, "rev-vdW-DF2": 1.0, "RPBE+D3(0)": 1.0}, "outcome": "In r²SCAN+rVV10 the top lies 0.1 eV over the free atom, so a landed atom leaves the sheet more easily than it passes, unless leaving has as high a barrier, which wasn't calculated.", "energies": {"barrier_from_above_eV": {"r²SCAN+rVV10": 1.66, "HSE06+D3(BJ)": 1.69, "rev-vdW-DF2": 1.6, "RPBE+D3(0)": 1.64}, "barrier_from_below_eV": {"r²SCAN+rVV10": 1.27, "HSE06+D3(BJ)": 1.35, "rev-vdW-DF2": 1.17, "RPBE+D3(0)": 1.19}, "binding_energy_eV": {"r²SCAN+rVV10": 1.52, "HSE06+D3(BJ)": 1.41, "rev-vdW-DF2": 1.55, "RPBE+D3(0)": 1.45}, "top_over_the_free_atom_eV": {"r²SCAN+rVV10": 0.14, "HSE06+D3(BJ)": 0.29, "rev-vdW-DF2": 0.05, "RPBE+D3(0)": 0.19}, "deepest_minimum_over_half_a_molecule_of_H₂_eV": {"r²SCAN+rVV10": 0.81, "HSE06+D3(BJ)": 0.85, "rev-vdW-DF2": 0.87, "RPBE+D3(0)": 0.83}, "top_over_half_a_molecule_of_H₂_eV": {"r²SCAN+rVV10": 2.47, "HSE06+D3(BJ)": 2.55, "rev-vdW-DF2": 2.47, "RPBE+D3(0)": 2.47}, "deepest_minimum_over_an_adatom_on_the_perfect_sheet_eV": {"r²SCAN+rVV10": -1.45, "HSE06+D3(BJ)": -1.38, "rev-vdW-DF2": -1.48, "RPBE+D3(0)": -1.4}, "top_over_an_adatom_on_the_perfect_sheet_eV": {"r²SCAN+rVV10": 0.22, "HSE06+D3(BJ)": 0.32, "rev-vdW-DF2": 0.12, "RPBE+D3(0)": 0.24}}, "agreement": {"barrier_from_above": "The 4 functionals span 0.090 eV (5% of r²SCAN+rVV10's value), and agree on the sign.", "binding_energy": "The 4 functionals span 0.14 eV (9% of r²SCAN+rVV10's value), and agree on the sign.", "top_over_the_free_atom": "The 4 functionals span 0.24 eV (171% of r²SCAN+rVV10's value), and agree on the sign."}, "the_guest's_vibrations_per_cm": {"about": "Harmonic, and negative where imaginary. The sheet is held still, so the top's lowest, which is taken as the one along the path, can be real. Those under about 100, or 200 for H, are within the noise.", "at_the_landing_from_above": [993, 1291, 1676], "at_the_top": [-1146, 2096, 2844]}, "what_zero_point_energy_would_add_to_the_barrier_eV": 0.06, "rates": {"about": "Passages a second of an atom at the upper landing, by harmonic transition-state theory with no tunnelling: the prefactor times exp(−barrier/kT). The prefactor has only the guest's own vibrations and zero-point energy, with the sheet held still and soft or imaginary modes taken as at least 50 cm⁻¹, so it's rough, by a factor of ten or more. It leaves out getting away on the far side, and the atom's leaving, pairing or etching the sheet by easier ways.", "at_25_C": {"log10_of_the_prefactor_per_s": 11.8, "log10_of_the_rate_per_s": {"r²SCAN+rVV10": -16.3, "HSE06+D3(BJ)": -16.8, "rev-vdW-DF2": -15.3, "RPBE+D3(0)": -16.0}, "spread_in_decades": 1.5}, "at_400_C": {"log10_of_the_prefactor_per_s": 12.6, "log10_of_the_rate_per_s": {"r²SCAN+rVV10": 0.2, "HSE06+D3(BJ)": -0.1, "rev-vdW-DF2": 0.6, "RPBE+D3(0)": 0.3}, "spread_in_decades": 0.7}}, "landing_from_above": {"height_A": 1.21, "nearest_neighbours_A": {"B": [1.37, 1.37]}, "moment_in_the_guest's_paw_sphere_muB": 0.06, "guest_bader_charge_e": -0.5, "largest_move_of_a_sheet_atom_A": 0.04, "cell_moment_muB": {"r²SCAN+rVV10": 1.0, "HSE06+D3(BJ)": 1.0, "rev-vdW-DF2": 1.0, "RPBE+D3(0)": 1.0}, "gap_between_the_cells_levels_at_Γ_eV": {"r²SCAN+rVV10": 1.63, "HSE06+D3(BJ)": 2.19}}, "landing_from_below": {"height_A": -1.01, "nearest_neighbours_A": {"B": [1.34, 1.34]}, "moment_in_the_guest's_paw_sphere_muB": 0.08, "guest_bader_charge_e": -0.69, "largest_move_of_a_sheet_atom_A": 0.22, "cell_moment_muB": {"r²SCAN+rVV10": 1.0, "HSE06+D3(BJ)": 1.0, "rev-vdW-DF2": 1.0, "RPBE+D3(0)": 1.0}, "gap_between_the_cells_levels_at_Γ_eV": {"r²SCAN+rVV10": 1.63, "HSE06+D3(BJ)": 2.25}}, "top_of_the_path": {"height_A": 0.23, "nearest_neighbours_A": {"B": [1.2, 1.2]}, "moment_in_the_guest's_paw_sphere_muB": 0.0, "guest_bader_charge_e": -0.91, "largest_move_of_a_sheet_atom_A": 0.23, "cell_moment_muB": {"r²SCAN+rVV10": 1.0, "HSE06+D3(BJ)": 1.0, "rev-vdW-DF2": 1.0, "RPBE+D3(0)": 1.0}, "gap_between_the_cells_levels_at_Γ_eV": {"r²SCAN+rVV10": 1.19, "HSE06+D3(BJ)": 1.56}, "energy_of_deforming_the_sheet_alone_eV": 0.69}, "held_in_the_widest_channel": {"about": "In r²SCAN+rVV10 on the quicker settings, with the atom held at the height at which that is narrowest, and all else roughly relaxed on a spring. It needn't be a minimum or a saddle.", "over_the_free_atom_eV": 0.41}, "path": {"about": "From above to below, in r²SCAN+rVV10 on the quicker settings. Energies count from the landing from above, and the images' include the smearing's entropy. Images are only roughly relaxed, on springs, and can lie a few per cent over a saddle. Of two humps in a hop that mirror each other only one was climbed.", "steps": [{"minimum_eV": 0.0, "height_A": 1.21, "nearest_neighbours_A": {"B": [1.37, 1.37]}}, {"hop": "climbed", "top_eV": 1.67, "images_height_A": [1.21, 0.84, 0.23, -0.19, -0.66, -1.01], "images_eV": [0.0, 0.36, 1.67, 1.31, 0.66, 0.4], "images_cell_moment_muB": [1.0, 1.0, 1.0, 1.0, 1.0, 1.0]}, {"minimum_eV": 0.4, "height_A": -1.01, "nearest_neighbours_A": {"B": [1.34, 1.34]}}], "crosses_this_far_from_the_axis_A": 0.8}, "structures": {"about": "Cartesian positions in Å, from r²SCAN+rVV10, of the guest and then of 30 of the sheet's atoms about its way.", "cell": [[13.246, 0.0, 0.0], [0.0, 19.322, 0.0], [0.0, 0.0, 14.0]], "empty": ["N 2.84 1.18 1.13", "B 0.93 -3.14 0.42", "B 1.44 0.83 1.06", "B 1.44 -0.83 1.06", "N 0.45 -1.79 0.73", "B 3.67 0.00 1.07", "N 2.84 -1.18 1.12", "N 2.35 -3.44 0.37", "B 3.33 -2.42 0.67", "N 4.75 -2.55 0.50", "B -0.96 -1.41 0.69", "N -3.78 -1.18 1.12", "B -3.30 -2.42 0.67", "N -1.87 -2.55 0.50", "B -2.95 0.00 1.06", "N -1.51 0.00 0.83", "N -3.78 1.18 1.13", "B -3.30 2.42 0.67", "N 5.11 0.00 0.83", "N 0.00 -4.19 0.12", "B -1.41 -3.88 0.18", "N -1.87 2.55 0.50", "B -1.41 3.88 0.18", "N 0.45 1.79 0.73", "B -0.96 1.41 0.69", "B 0.93 3.14 0.42", "N 0.00 4.19 0.12", "N 2.35 3.44 0.37", "N 4.75 2.55 0.50", "B 3.33 2.42 0.67"], "landing_from_above": ["H 1.10 0.00 2.10", "N 2.86 1.17 1.15", "B 0.93 -3.12 0.38", "B 1.45 0.85 1.09", "B 1.45 -0.85 1.09", "N 0.44 -1.78 0.71", "B 3.69 0.00 1.08", "N 2.86 -1.17 1.15", "N 2.35 -3.42 0.34", "B 3.33 -2.40 0.65", "N 4.76 -2.54 0.48", "B -0.97 -1.41 0.68", "N -3.78 -1.18 1.14", "B -3.30 -2.41 0.66", "N -1.88 -2.54 0.47", "B -2.95 0.00 1.08", "N -1.51 0.00 0.84", "N -3.78 1.18 1.14", "B -3.30 2.41 0.67", "N 5.13 0.00 0.84", "N 0.00 -4.18 0.08", "B -1.41 -3.88 0.15", "N -1.88 2.54 0.48", "B -1.41 3.88 0.16", "N 0.44 1.78 0.71", "B -0.97 1.41 0.68", "B 0.93 3.12 0.39", "N 0.00 4.18 0.08", "N 2.35 3.42 0.35", "N 4.76 2.54 0.49", "B 3.33 2.40 0.66"], "landing_from_below": ["H 1.34 0.01 -0.19", "N 2.86 1.16 1.02", "B 0.92 -3.17 0.45", "B 1.46 0.85 0.85", "B 1.46 -0.85 0.84", "N 0.43 -1.82 0.71", "B 3.69 0.00 0.98", "N 2.86 -1.16 1.01", "N 2.35 -3.46 0.40", "B 3.33 -2.43 0.65", "N 4.76 -2.56 0.51", "B -0.97 -1.42 0.67", "N -3.78 -1.18 1.09", "B -3.30 -2.43 0.66", "N -1.88 -2.56 0.50", "B -2.95 0.00 1.03", "N -1.51 0.00 0.80", "N -3.78 1.18 1.10", "B -3.30 2.43 0.68", "N 5.14 0.00 0.80", "N -0.01 -4.22 0.17", "B -1.41 -3.90 0.21", "N -1.88 2.57 0.52", "B -1.41 3.91 0.23", "N 0.43 1.82 0.72", "B -0.97 1.42 0.69", "B 0.92 3.17 0.47", "N -0.01 4.23 0.20", "N 2.35 3.46 0.43", "N 4.76 2.56 0.54", "B 3.33 2.43 0.68"], "top_of_the_path": ["H 0.73 0.00 1.17", "N 2.87 1.16 1.16", "B 0.92 -3.19 0.48", "B 1.46 0.95 1.25", "B 1.46 -0.95 1.24", "N 0.43 -1.87 0.86", "B 3.70 0.00 1.06", "N 2.87 -1.16 1.14", "N 2.35 -3.45 0.41", "B 3.33 -2.42 0.68", "N 4.75 -2.54 0.48", "B -0.96 -1.44 0.75", "N -3.77 -1.18 1.10", "B -3.30 -2.42 0.65", "N -1.87 -2.56 0.50", "B -2.94 0.00 1.07", "N -1.48 0.00 0.88", "N -3.77 1.18 1.11", "B -3.30 2.42 0.67", "N 5.13 0.00 0.81", "N -0.01 -4.22 0.13", "B -1.41 -3.90 0.18", "N -1.87 2.56 0.52", "B -1.41 3.90 0.20", "N 0.43 1.87 0.88", "B -0.96 1.44 0.76", "B 0.92 3.19 0.50", "N -0.01 4.22 0.15", "N 2.35 3.45 0.44", "N 4.75 2.54 0.50", "B 3.33 2.42 0.70"]}, "run_times": ["r²SCAN+rVV10 relaxations of the perfect sheet's unit in VASP, at eight lattice constants (2 atoms): 412 s on 8 vCPUs (AMD EPYC).", "r²SCAN+rVV10 relaxation in VASP, with any trials of other spin states, 8 runs (96 to 97 atoms): 360 to 5,757 s each on 16 vCPUs (AMD EPYC, Intel Xeon).", "a search for resting places and paths, by the learned potential PET-MAD-S 1.6 (97 atoms): 287 s on 8 vCPUs (Intel Xeon).", "r²SCAN+rVV10 relaxation of one image across its path, in VASP, 5 runs (97 atoms): 1,539 to 4,346 s each on 16 vCPUs (AMD EPYC, Intel Xeon).", "r²SCAN+rVV10 search for a saddle in VASP, with the guest's vibrations and any trials of other spin states there (97 atoms): 4,399 s on 16 vCPUs (AMD EPYC).", "single points in VASP, with any trials of other spin states, by r²SCAN+rVV10, rev-vdW-DF2, RPBE+D3(0), 4 runs (96 to 97 atoms): 443 to 1,765 s each on 16 vCPUs (AMD EPYC).", "single points in VASP, with any trials of other spin states, by r²SCAN+rVV10, HSE06+D3(BJ), 4 runs (96 to 97 atoms): 779 to 1,306 s each on 32 vCPUs (AMD EPYC).", "single points in VASP, with any trials of other spin states, by r²SCAN+rVV10 (96 atoms): 381 s on 16 vCPUs (AMD EPYC).", "the guest's vibrations by finite differences, in r²SCAN+rVV10, in VASP (97 atoms): 1,615 s on 16 vCPUs (AMD EPYC).", "single points in VASP, with any trials of other spin states, by r²SCAN+rVV10, rev-vdW-DF2, RPBE+D3(0), 2 runs (1 to 2 atoms): 106 to 285 s each on 8 vCPUs (Intel Xeon).", "single points in VASP, with any trials of other spin states, by r²SCAN+rVV10, HSE06+D3(BJ), 2 runs (1 to 2 atoms): 78 to 167 s each on 8 vCPUs (Intel Xeon).", "single points in VASP, with any trials of other spin states, by r²SCAN+rVV10 (1 atoms): 94 s on 8 vCPUs (AMD EPYC).", "r²SCAN+rVV10 relaxation in VASP, with any trials of other spin states (2 atoms): 126 s on 8 vCPUs (AMD EPYC)."]}